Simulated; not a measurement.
{"film": "hydrogenated amorphous silicon nitride (SiN:H) with 20% H", "guest": "Co", "charge": "+1", "method": "Plane-wave PAW DFT in our DFT code, at Γ, in fixed periodic cells with one added atom of the guest. Many starts were proposed by a learned potential, and r²SCAN found every structure here, with a cutoff of 330 eV, coarse grids and a held total spin. Energies are single points at those structures, with a free spin and the program's search for lower electronic states, in r²SCAN, r²SCAN+rVV10 and PBEsol at 570 eV, and in HSE06 and DD-PBE0 at 510 eV. (The cutoffs are smooth, and the program's warnings quote their upper ends, 10% higher.) Another method may prefer another site, spin or path than r²SCAN's. DD-PBE0 is PBE0 with 1/ε∞ of exact exchange, here 0.28. A full shell with a wide gap was tested for a magnetic state only in r²SCAN. There is no spin–orbit coupling, and no thermal or zero-point term. A cell's highest filled and lowest empty Kohn–Sham levels are given where they lie at the guest, shifted for its images, which can put them outside the gap.", "cells": "The film is modelled by 5 periodic cells, with no surface, which were chosen from 12 for a low energy and a wide gap. Each was built from chosen groups, with no dangling bond, by Wooten, Winer and Weaire's bond switching on our own rough springs, at a chosen 2.5 g/cm³, so its chemistry is assumed, and a deposited film has more defects. The learned potential PET-MAD-S 1.6 then relaxed each, with or without a brief anneal, and kept whichever of 40 or more local disturbances lowered it, and r²SCAN+rVV10 relaxed it to zero stress. This record uses 4 of them. Once relaxed, the fourth has one twofold N.", "check_against_measurements": "This has only loose comparisons. r²SCAN's barrier of Cu⁺ is 31% over a tracer's 1.1 eV in a CVD nitride with 16% H (Gupta et al., Appl. Phys. Lett., 1992, where the charge is our assumption). Na⁺'s is nine times a fit to flat-band shifts, whose prefactor is too low for a hop in the bulk. In the method's main check, which it missed, singly charged ions' barriers in SiO₂ and As₂Se₃ were about a quarter too low.", "known_errors": "Cells' barriers scatter by a median 21% of their mean. A missed chain leaves a barrier too high, and a missed site too low. Searched twice as hard from another seed, 11 barriers under 2.8 eV moved by a mean of 7% (37% at worst). Higher ones are usually too high: 11 moved by a mean of 12% (39% at worst), mostly downwards. The RPA, at r²SCAN's structures, differed from 113 full shells' barriers by a mean of 4%, and VASP's r²SCAN from 14 barriers by 1%. In cells four times as large, 9 barriers at charge +1 moved by a mean of 1.4%, and 3 other saddles weren't found again. Real films have rarer and deeper traps, and other defects, than a few small cells do.", "film_alone": {"atoms_in_a_cell": {"Si": 44, "N": 62, "H": 26}, "density_g_per_cm3": 2.55, "r²SCAN_permittivity_at_Γ_as_a_median_of_three_cells": {"static": 6.71, "optical": 3.53}, "gap_at_Γ_eV": {"r²SCAN": 4.3, "r²SCAN+rVV10": 4.19, "PBEsol": 3.71, "HSE06": 5.17, "DD-PBE0": 6.19}, "flaws_summed_over_these_cells": {"N with 4 bonds": 1, "N with 2 bonds": 1}}, "definitions": "A cell's barrier is the highest top on the lowest chain of hops found that takes the guest from its lowest site to a site at least 10 Å away, and counts from the lowest site. The search, in r²SCAN, pulled the guest from the low sites in many directions, ran elastic bands between some of them, converged the saddles that mattered, and relaxed to both sides of each. The other methods were run only at the first site and r²SCAN's one or two highest tops, so they can miss their own highest. It's that atom's own barrier, with no field and no other defect. The charge is the whole cell's, and the barrier has no correction for its images. The film's strain energy is that of its atoms as they stand, with the guest taken away, over the untouched film. Its lasting change compares the last site with the first, each emptied and relaxed. Two of the film's atoms count as bonded up to 0.33 Å over their covalent radii's sum, unless both are Si, Ge, B or P and they share two or more N, O or C neighbours. A bond is listed as broken or made only if their distance also changes by over 0.5 Å, and a metal's contacts with metals, Si or Ge aren't listed.", "this_charge's_mean_energy_over_the_stablest_at_mid-gap_eV": {"r²SCAN": 0.69, "HSE06": 0.37}, "mean_barrier_eV": {"r²SCAN": 1.71, "r²SCAN+rVV10": 1.72, "PBEsol": 1.81, "HSE06": 1.57, "DD-PBE0": 1.56}, "methods_spread_percent_of_r²SCAN's": 15, "methods_agree_on_the_cells'_order": false, "rates": {"about": "log₁₀ of the rate a second of such a move, from each method's mean barrier, with an assumed prefactor of 10¹³ a second, no field, and the film and the charge unchanged. An error of 0.2 eV is 1.5 powers of ten at 400 °C.", "100 °C": {"r²SCAN": -10.1, "r²SCAN+rVV10": -10.2, "PBEsol": -11.4, "HSE06": -8.2, "DD-PBE0": -8.1, "r²SCAN's_slowest_and_fastest_cells": [-18.5, -6.9]}, "400 °C": {"r²SCAN": 0.2, "r²SCAN+rVV10": 0.1, "PBEsol": -0.6, "HSE06": 1.2, "DD-PBE0": 1.3, "r²SCAN's_slowest_and_fastest_cells": [-4.5, 2.0]}}, "by_cell": {"cell 1": {"search": "181 pulls and 13 bands met 92 sites and 18 converged saddles, in 6,595 force calls, of which the last 4,241 gained little or nothing.", "barrier_eV": {"r²SCAN": 1.48, "r²SCAN+rVV10": 1.49, "PBEsol": 1.55, "HSE06": 1.42, "DD-PBE0": 1.42}, "r²SCAN": {"lowest_site": {"film's_bonds_changed": "none", "neighbours_Å": "N 2.06, N 2.09, N 2.15, N 2.45", "guest's_Bader_charge_e": 0.71, "cell's_moment_μB": 2.0, "guest's_Hirshfeld_moment_μB": 1.87, "highest_filled_level": {"over_the_film's_valence_edge_eV": 1.08, "share_on_the_guest": 0.88}, "lowest_empty_level": {"over_the_film's_valence_edge_eV": 3.43, "share_on_the_guest": 0.46}, "film's_strain_energy_eV": 0.85, "atoms_within_3.6_Å_of_the_guest_xyz": "N 1.94 0.54 -0.44; N -1.60 -0.16 1.33; N -0.31 -2.05 -0.54; N -1.22 0.05 -2.12; H 2.42 0.46 0.46; H -2.25 -0.90 1.04; H -1.23 -2.34 -0.21; Si -0.37 -1.46 -2.18; Si -2.22 1.46 0.91; N -0.84 2.36 1.34; Si 2.45 -0.95 -1.43; Si 2.02 2.20 -1.12; Si -0.22 1.20 -3.01; N 1.27 -1.26 -2.75; N -2.69 1.79 -0.74; Si 0.92 -3.20 -0.15; Si -1.34 -0.51 3.09; H 1.40 -1.26 2.87; N 2.41 -2.42 -0.51; N 1.45 1.69 -2.71"}, "highest_top": {"distance_from_the_lowest_site_Å": 9.2, "film's_bonds_changed_since_then": "none", "neighbours_Å": "N 1.99, N 2.10, H 2.15, N 2.45", "guest's_Bader_charge_e": 0.72, "cell's_moment_μB": 2.0, "guest's_Hirshfeld_moment_μB": 1.88, "highest_filled_level": {"over_the_film's_valence_edge_eV": 0.73, "share_on_the_guest": 0.87}, "film's_strain_energy_eV": 0.93, "atoms_within_3.6_Å_of_the_guest_xyz": "N -0.11 -0.67 1.87; N 1.94 -0.76 -0.22; H 1.14 1.49 -1.04; H 0.10 -0.35 -2.39; H 0.78 -1.17 1.97; N -0.08 -1.30 -2.07; H -2.40 -0.32 0.95; Si 1.24 -2.00 -1.17; H 2.02 1.45 1.07; Si 2.42 0.66 -1.15; H -1.86 2.44 0.52; Si -0.08 0.52 3.18; Si -1.24 -2.00 2.24; H -2.72 -0.33 -1.91; N -1.27 1.67 2.72; H -2.18 -2.42 1.20; N 0.70 -3.39 -0.34; H -0.77 2.48 2.37; Si 3.10 -1.44 0.90"}, "hops": [{"top_eV": 1.15, "neighbours_at_the_top_Å": "H 1.92, N 2.19, N 2.39", "next_site_eV": 0.63, "neighbours_there_Å": "H 1.68, N 2.16, N 2.18, N 2.19", "guest_moves_Å": 3.4, "film's_largest_move_Å": 1.5, "lesser_sites_passed": 2}, {"top_eV": 0.96, "neighbours_at_the_top_Å": "N 2.17, N 2.47, N 2.52, Si 2.71", "next_site_eV": 0.43, "neighbours_there_Å": "H 1.75, N 2.07, N 2.10, N 2.22", "guest_moves_Å": 3.4, "film's_largest_move_Å": 0.6, "lesser_sites_passed": 2}, {"top_eV": 1.11, "neighbours_at_the_top_Å": "H 1.68, N 2.15", "next_site_eV": 0.6, "neighbours_there_Å": "N 2.01, N 2.04, N 2.32, Si 2.47", "guest_moves_Å": 3.0, "film's_largest_move_Å": 1.7, "lesser_sites_passed": 1}, {"top_eV": 1.01, "neighbours_at_the_top_Å": "N 2.12, N 2.40", "next_site_eV": 0.71, "neighbours_there_Å": "H 1.67, N 2.20, N 2.21, N 2.23", "guest_moves_Å": 2.3, "film's_largest_move_Å": 0.6, "lesser_sites_passed": 2}, {"top_eV": 1.05, "neighbours_at_the_top_Å": "H 1.61, N 2.15, N 2.52", "next_site_eV": 0.6, "neighbours_there_Å": "H 1.61, H 1.65, N 2.19", "guest_moves_Å": 2.4, "film's_largest_move_Å": 1.0, "lesser_sites_passed": 1}, {"top_eV": 1.48, "neighbours_at_the_top_Å": "N 1.99, N 2.10, H 2.15, N 2.45", "next_site_eV": 0.76, "neighbours_there_Å": "H 1.70, H 1.71, N 2.04, N 2.08", "guest_moves_Å": 3.5, "film's_largest_move_Å": 1.2, "lesser_sites_passed": 1}], "film's_bonds_changed_at_the_end": "none", "lasting_change_in_the_film_eV": 0.0}}, "cell 2": {"search": "268 pulls and 25 bands met 113 sites and 12 converged saddles, in 9,663 force calls, of which the last 4,430 gained little or nothing.", "barrier_eV": {"r²SCAN": 1.48, "r²SCAN+rVV10": 1.51, "PBEsol": 1.63, "HSE06": 1.27, "DD-PBE0": 1.25}, "r²SCAN": {"lowest_site": {"film's_bonds_changed": "none", "neighbours_Å": "H 1.51, N 2.05, N 2.12, N 2.26, N 2.37", "guest's_Bader_charge_e": 0.71, "cell's_moment_μB": 2.0, "guest's_Hirshfeld_moment_μB": 1.8, "highest_filled_level": {"over_the_film's_valence_edge_eV": 0.47, "share_on_the_guest": 0.83}, "lowest_empty_level": {"over_the_film's_valence_edge_eV": 2.76, "share_on_the_guest": 0.66}, "film's_strain_energy_eV": 1.58, "atoms_within_3.6_Å_of_the_guest_xyz": "H -0.09 -0.66 1.35; N 1.61 0.99 -0.79; N -2.03 0.20 -0.58; N -0.48 1.94 1.04; Si 1.55 -0.84 1.53; N 0.32 -1.87 -1.42; Si 1.03 2.32 0.33; H -2.41 0.91 0.04; H -1.17 2.42 0.46; Si 1.06 1.09 -2.54; Si -2.77 -1.32 -0.02; Si 1.96 -2.22 -0.92; N 1.83 -2.41 0.78; Si -2.01 0.71 -2.29; N -1.65 -2.65 0.25; N -0.58 1.66 -2.69; N 3.01 0.23 1.29; Si 3.31 0.35 -0.48; Si 0.00 -1.41 -3.08; N -1.60 -0.77 -3.02; Si -0.79 -3.27 -1.11; Si -1.17 2.08 2.64"}, "highest_top": {"distance_from_the_lowest_site_Å": 2.5, "film's_bonds_changed_since_then": "none", "neighbours_Å": "N 2.17, N 2.23, N 2.24, N 2.25, Si 2.42, N 2.46, Si 2.50", "guest's_Bader_charge_e": 0.72, "cell's_moment_μB": 2.0, "guest's_Hirshfeld_moment_μB": 1.83, "highest_filled_level": {"over_the_film's_valence_edge_eV": 1.08, "share_on_the_guest": 0.84}, "lowest_empty_level": {"over_the_film's_valence_edge_eV": 3.37, "share_on_the_guest": 0.53}, "film's_strain_energy_eV": 0.77, "atoms_within_3.6_Å_of_the_guest_xyz": "N -1.84 -1.12 -0.20; H -0.77 1.91 0.71; N -0.47 0.11 -2.18; N 0.29 -1.94 1.08; N 1.42 1.68 -0.50; H 0.71 1.78 -1.22; H 2.25 -0.50 -0.71; H -1.26 0.71 -1.93; Si 0.71 2.07 1.02; N 0.98 0.70 2.14; Si -0.98 -1.53 -1.72; Si -1.47 -1.75 1.38; Si 1.40 -1.08 2.17; H -2.80 -0.78 -0.34; H 0.32 0.80 2.91; N 0.17 -2.81 -1.46; Si 0.51 -3.36 0.12; N -1.24 -1.20 3.01"}, "hops": [{"top_eV": 1.48, "neighbours_at_the_top_Å": "N 2.17, N 2.23, N 2.24, N 2.25, Si 2.42, N 2.46, Si 2.50", "next_site_eV": 0.45, "neighbours_there_Å": "N 2.01, N 2.18, N 2.32, Si 2.46", "guest_moves_Å": 5.2, "film's_largest_move_Å": 1.7, "lesser_sites_passed": 4}, {"top_eV": 1.08, "neighbours_at_the_top_Å": "N 1.96, N 1.98, H 2.11", "next_site_eV": 0.45, "neighbours_there_Å": "H 1.94, N 2.18, N 2.25, N 2.29, Si 2.55", "guest_moves_Å": 6.0, "film's_largest_move_Å": 1.5, "lesser_sites_passed": 5}, {"top_eV": 0.99, "neighbours_at_the_top_Å": "N 2.15, N 2.23, N 2.44", "next_site_eV": 0.22, "neighbours_there_Å": "N 2.10, N 2.14, N 2.21, N 2.47", "guest_moves_Å": 3.0, "film's_largest_move_Å": 1.5}, {"top_eV": 0.65, "neighbours_at_the_top_Å": "N 2.24, N 2.39, N 2.55", "next_site_eV": 0.34, "neighbours_there_Å": "N 2.14, N 2.15, N 2.17, N 2.44", "guest_moves_Å": 2.0, "film's_largest_move_Å": 0.7}, {"top_eV": 1.0, "neighbours_at_the_top_Å": "N 2.07, N 2.09, N 2.12, N 2.24, Si 2.46", "next_site_eV": 0.53, "neighbours_there_Å": "N 2.02, N 2.05, N 2.23, N 2.42, N 2.44, N 2.44, Si 2.61", "guest_moves_Å": 3.0, "film's_largest_move_Å": 0.9, "lesser_sites_passed": 1}, {"top_eV": 1.43, "top_is": "the highest point of a pull or a band, as no saddle converged", "neighbours_at_the_top_Å": "N 1.92, N 2.11, N 2.14, Si 2.23, N 2.46", "next_site_eV": 1.16, "neighbours_there_Å": "H 1.76, N 2.06, N 2.25, N 2.26, N 2.26, Si 2.42", "guest_moves_Å": 2.3, "film's_largest_move_Å": 1.2}], "film's_bonds_changed_at_the_end": "none", "lasting_change_in_the_film_eV": -0.14}}, "cell 3": {"search": "213 pulls and 16 bands met 113 sites and 24 converged saddles, in 8,661 force calls, of which the last 4,215 gained little or nothing.", "barrier_eV": {"r²SCAN": 1.55, "r²SCAN+rVV10": 1.55, "PBEsol": 1.7, "HSE06": 1.36, "DD-PBE0": 1.34}, "r²SCAN": {"lowest_site": {"film's_bonds_changed": "none", "neighbours_Å": "H 1.56, H 1.68, N 2.12, N 2.19, N 2.20", "guest's_Bader_charge_e": 0.67, "cell's_moment_μB": 2.0, "guest's_Hirshfeld_moment_μB": 1.76, "highest_filled_level": {"over_the_film's_valence_edge_eV": 0.76, "share_on_the_guest": 0.52}, "lowest_empty_level": {"over_the_film's_valence_edge_eV": 3.17, "share_on_the_guest": 0.7}, "film's_strain_energy_eV": 1.28, "atoms_within_3.6_Å_of_the_guest_xyz": "H -0.53 0.26 1.44; H 0.39 -1.59 -0.36; N -0.22 0.64 -2.01; N -2.10 -0.57 -0.21; N 1.83 1.20 0.26; Si -1.10 -1.82 -0.88; Si 0.30 -0.65 2.36; H 1.60 1.70 1.13; H 0.61 0.42 -2.54; H -2.51 -0.82 0.68; N -1.77 2.21 -0.61; Si 2.89 -0.11 0.78; Si -0.60 2.29 -1.89; N 2.05 -0.77 2.18; Si -2.88 0.85 -0.85; N 3.03 -0.82 -0.82; H 0.79 -3.03 0.88; N -1.18 -1.66 -2.58; N -1.38 2.19 2.17; Si -1.52 -0.07 -3.07; Si 2.18 2.52 -0.89"}, "highest_top": {"distance_from_the_lowest_site_Å": 9.3, "film's_bonds_changed_since_then": "none", "neighbours_Å": "H 1.83, N 2.17, N 2.27, N 2.34, N 2.43", "guest's_Bader_charge_e": 0.67, "cell's_moment_μB": 2.0, "guest's_Hirshfeld_moment_μB": 1.81, "highest_filled_level": {"over_the_film's_valence_edge_eV": 0.43, "share_on_the_guest": 0.83}, "lowest_empty_level": {"over_the_film's_valence_edge_eV": 2.93, "share_on_the_guest": 0.7}, "film's_strain_energy_eV": 0.52, "atoms_within_3.6_Å_of_the_guest_xyz": "H -0.59 0.65 1.61; N 1.38 -1.49 0.76; Si -0.40 2.00 0.92; N -1.42 1.71 -0.48; N -0.63 -1.96 -1.12; N 1.25 2.07 0.26; Si 0.08 -2.61 0.37; N -2.59 -0.77 0.46; H -1.42 0.33 -2.34; Si 2.62 -1.08 -0.46; Si 0.18 -1.30 -2.58; N 1.89 -1.01 -2.11; Si -2.89 0.93 0.09; Si 2.47 1.38 1.31; N 1.61 0.64 2.64; Si -2.39 -1.88 -0.87; N -0.88 -2.51 1.81; N -0.86 -0.03 -3.11; Si 1.82 -1.07 2.50; N 3.46 0.13 0.54; Si -2.46 -1.68 1.93"}, "hops": [{"top_eV": 0.51, "neighbours_at_the_top_Å": "H 1.51, H 2.08, N 2.13, N 2.18, N 2.34, N 2.46", "next_site_eV": 0.24, "neighbours_there_Å": "H 1.54, N 2.12, N 2.17, N 2.28, N 2.49, N 2.51", "guest_moves_Å": 0.9, "film's_largest_move_Å": 1.5}, {"top_eV": 1.12, "neighbours_at_the_top_Å": "N 2.07, N 2.08, H 2.16, N 2.51", "next_site_eV": 0.74, "neighbours_there_Å": "N 2.19, N 2.23, N 2.31, N 2.51", "guest_moves_Å": 3.4, "film's_largest_move_Å": 1.4, "lesser_sites_passed": 2}, {"top_eV": 1.3, "neighbours_at_the_top_Å": "H 1.72, N 2.03, N 2.09, Si 2.33, N 2.52", "next_site_eV": 0.82, "neighbours_there_Å": "N 2.11, N 2.22, N 2.34, N 2.35", "guest_moves_Å": 4.5, "film's_largest_move_Å": 1.9, "lesser_sites_passed": 3}, {"top_eV": 1.55, "neighbours_at_the_top_Å": "H 1.83, N 2.17, N 2.27, N 2.34, N 2.43", "next_site_eV": 1.27, "neighbours_there_Å": "H 1.61, N 2.10, N 2.28, N 2.32, Si 2.40, N 2.44, N 2.45", "guest_moves_Å": 3.9, "film's_largest_move_Å": 0.9, "lesser_sites_passed": 5}], "film's_bonds_changed_at_the_end": "none", "lasting_change_in_the_film_eV": 0.0}}, "cell 4": {"search": "7 paths that a learned potential proposed, 713 pulls (28 of them drawing together atoms of the film that had lost a bond) and 27 bands met 283 sites and 65 converged saddles, in 26,218 force calls, of which the last 3,752 gained little or nothing. It had gone on from a lower site that was found after it first ended.", "barrier_eV": {"r²SCAN": 2.34, "r²SCAN+rVV10": 2.35, "PBEsol": 2.35, "HSE06": 2.24, "DD-PBE0": 2.25}, "r²SCAN": {"lowest_site": {"film's_bonds_changed": {"broken": {"Si–N": 3, "Si–H": 1}, "made": {"Si–N": 2, "Si–H": 1}}, "neighbours_Å": "N 1.93, N 2.13, N 2.18, N 2.38, Si 2.54", "guest's_Bader_charge_e": 0.86, "cell's_moment_μB": 2.0, "guest's_Hirshfeld_moment_μB": 2.04, "highest_filled_level": {"over_the_film's_valence_edge_eV": -0.25, "share_on_the_guest": 0.66}, "lowest_empty_level": {"over_the_film's_valence_edge_eV": 1.63, "share_on_the_guest": 0.71}, "film's_strain_energy_eV": 2.02, "atoms_within_3.6_Å_of_the_guest_xyz": "N 1.04 1.62 0.02; N 0.37 -1.89 0.91; N 0.15 0.56 2.10; N -1.97 -1.11 0.74; H -0.90 0.95 -2.08; Si 1.57 -0.77 -1.85; Si 0.45 -1.07 2.45; Si 1.55 1.52 1.64; H 1.24 -2.36 0.70; H -2.70 -0.99 0.04; Si -1.16 -2.61 0.52; N 2.97 0.07 -1.41; Si 1.04 3.17 -0.51; N 1.68 -2.54 -1.63; N -1.35 -3.01 -1.18; Si -1.15 1.30 3.07; Si 3.53 -0.19 0.16; N 3.04 -1.77 0.74"}, "highest_top": {"distance_from_the_lowest_site_Å": 1.4, "film's_bonds_changed_since_then": {"broken": {"Si–H": 1}, "made": {"Si–H": 1, "Si–N": 1}}, "neighbours_Å": "H 1.57, H 1.80, H 2.11, N 2.27, N 2.36, Si 2.52", "guest's_Bader_charge_e": 0.7, "cell's_moment_μB": 2.0, "guest's_Hirshfeld_moment_μB": 1.83, "highest_filled_level": {"over_the_film's_valence_edge_eV": 0.21, "share_on_the_guest": 0.86}, "lowest_empty_level": {"over_the_film's_valence_edge_eV": 2.59, "share_on_the_guest": 0.63}, "film's_strain_energy_eV": 1.21, "atoms_within_3.6_Å_of_the_guest_xyz": "H 0.94 0.20 -1.24; H -0.61 1.65 -0.38; H -0.75 0.36 1.94; N -0.66 -2.16 -0.19; N -1.40 -0.43 1.85; N 1.00 -1.13 1.82; Si -0.53 -1.89 1.58; Si 0.64 2.52 -0.69; Si 2.46 -0.22 -1.18; H 1.86 -1.60 1.62; Si 0.93 -2.78 -1.03; N 1.72 2.48 0.80; N 2.46 -1.88 -0.69; N 0.70 1.37 3.01; Si -2.39 -2.32 -0.82; H -3.10 -0.21 -1.49; Si 1.05 -0.27 3.34"}, "hops": [{"top_eV": 2.34, "neighbours_at_the_top_Å": "H 1.57, H 1.80, H 2.11, N 2.27, N 2.36, Si 2.52", "next_site_eV": 2.03, "neighbours_there_Å": "H 1.64, H 1.68, N 2.27, N 2.33", "guest_moves_Å": 1.9, "film's_largest_move_Å": 2.4, "lesser_sites_passed": 2}, {"top_eV": 2.28, "neighbours_at_the_top_Å": "H 1.88, N 2.14, N 2.18, N 2.44", "next_site_eV": 1.52, "neighbours_there_Å": "N 1.91, N 1.93, N 2.09", "guest_moves_Å": 2.2, "film's_largest_move_Å": 0.3}, {"top_eV": 1.86, "neighbours_at_the_top_Å": "N 1.92, N 1.97, N 2.00, Si 2.33, N 2.54", "next_site_eV": 1.26, "neighbours_there_Å": "N 2.01, N 2.04, N 2.13, N 2.21, Si 2.38", "guest_moves_Å": 1.9, "film's_largest_move_Å": 1.1}, {"top_eV": 2.27, "neighbours_at_the_top_Å": "N 2.13, N 2.13, N 2.52, N 2.54", "next_site_eV": 1.36, "neighbours_there_Å": "N 2.19, N 2.21, N 2.27, N 2.50", "guest_moves_Å": 1.3, "film's_largest_move_Å": 2.5, "lesser_sites_passed": 2}, {"top_eV": 1.53, "top_is": "the highest point of a pull or a band, as no saddle converged", "neighbours_at_the_top_Å": "N 2.08, N 2.12, N 2.13", "next_site_eV": 1.24, "neighbours_there_Å": "N 2.03, N 2.09, N 2.23, N 2.26, Si 2.47", "guest_moves_Å": 1.6, "film's_largest_move_Å": 0.3}, {"top_eV": 2.28, "neighbours_at_the_top_Å": "N 1.98, N 2.03, N 2.48", "next_site_eV": 2.0, "neighbours_there_Å": "H 2.00, N 2.04, N 2.04, N 2.27", "guest_moves_Å": 7.0, "film's_largest_move_Å": 0.9, "lesser_sites_passed": 5}], "film's_bonds_changed_at_the_end": {"broken": {"Si–H": 1}, "made": {"Si–H": 1, "Si–N": 1}}, "lasting_change_in_the_film_eV": -0.25}}}, "run_times": ["further relaxations at one charge, in r²SCAN at the searches' cutoff, in our DFT code, 4 runs (133 atoms): 135 to 143 s each on one H200.", "a stretch of the search for hops, in r²SCAN at the searches' cutoff, in our DFT code, 4 runs (133 atoms): 2,165 to 3,672 s each on one H200.", "bands that could complete a lower chain, in r²SCAN at the searches' cutoff, in our DFT code, 4 runs (133 atoms): 97 to 172 s each on one H100.", "single points in r²SCAN, with the search for lower states, in our DFT code, 16 runs (132 to 133 atoms): 96 to 879 s each on 8 vCPUs (AMD EPYC, AMD EPYC 9755, Intel Xeon).", "single points in r²SCAN, then r²SCAN+rVV10, then PBEsol, with the search for lower states, in our DFT code, 10 runs (133 atoms): 177 to 325 s each on 8 vCPUs (AMD EPYC, AMD EPYC 9755, Intel Xeon).", "single points in HSE06, then DD-PBE0, with the search for lower states, in our DFT code, 7 runs (133 atoms): 33 to 39 s each on one H200.", "relaxations of the film with the guest taken out, in r²SCAN at the searches' cutoff, in our DFT code, 5 runs (132 atoms): 154 to 587 s each on 4 vCPUs (AMD EPYC, AMD EPYC 9755, Intel Xeon).", "a stretch of the search for hops, in r²SCAN at the searches' cutoff, in our DFT code, 2 runs (133 atoms): 963 to 3,634 s each on one H100.", "searches for saddles and their ends with a learned potential, and not DFT, 2 runs (133 atoms): 372 to 454 s each on one shared H100.", "saddles from proposed paths, in r²SCAN at the searches' cutoff, in our DFT code (133 atoms): 308 s on one H100.", "single points in HSE06, then DD-PBE0, with the search for lower states, in our DFT code, 3 runs (133 atoms): 37 to 53 s each on one H100."]}